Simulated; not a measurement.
{"formula": "TiCoRhSi", "space_group": "F-43m", "property": "plasma frequency and Fermi velocity", "method": {"name": "r²SCAN", "program": "The DFT code and BoltzTraP2 26.3.1", "known_error": "In our tests on 28 metals, its plasma frequencies missed the measured ones by 13% in the median and were mostly too high, most of all in the magnets Fe and FeSn, at 1.7 and 2.6 times the measured."}, "notes": ["BoltzTraP2 interpolated the bands from 328 irreducible k-points. The sums over the Fermi surface are at 300 K, without spin–orbit coupling. The plasma frequency is Drude's, unscreened. All electrons are taken to have one mean free path λ, which isn't calculated. Correlations that make electrons heavier are left out.", "These are the figures of the magnetic order that is given, and can change much with that order.", "The remaining notes are on the crystal's structure and ground state.", "r²SCAN puts the magnetic metals Cr, Fe and Co too low in energy beside many of their compounds, so one that has been made can seem unstable, most of all where that element is among its competing phases.", "r²SCAN can give a metal moments that are too large, or that the real one lacks, and can choose the wrong order."], "caution": "Some of these results are doubtful; see the notes after them.", "structure": {"cell": {"a": 5.906}, "sites": [["Ti", "4a", 0, 0, 0], ["Co", "4c", 0.25, 0.25, 0.25], ["Rh", "4d", 0.75, 0.75, 0.75], ["Si", "4b", 0.5, 0.5, 0.5]], "relaxed_in": "r²SCAN", "starting_structure": "a calculated one from the Alexandria database"}, "values": {"plasma_frequency_eV": 0.82, "rms_fermi_velocity_1e5_m_per_s": 1.69, "resistivity_times_mean_free_path_1e-16_ohm_m2": 133, "spin_polarisation_of_current_percent": 100}, "ground_state": {"method": "r²SCAN", "program": "dft", "energy_above_hull_meV_per_atom": 40, "magnetic_order": "ferromagnetic"}, "notes_on_the_results": {"notes": ["The mean plasma frequency is 0.82 eV for the majority spin and 0.00 eV for the minority spin, which add in squares. In these sums the two spins have 0.12 and 0.00 states per eV and atom. With one relaxation time, the current's spin polarisation is 100%, in favour of the majority spin.", "In this method it has few carriers, whose number rests on a slight overlap of the bands, so these figures are only rough.", "The remaining notes are on the crystal's structure and ground state.", "The crystal's relaxation moved far from the starting structure.", "The crystal's relaxation began in space group I-4m2 with 4 atoms in the primitive cell, and ended within 0.03 Å of the higher symmetry of space group F-43m."]}, "run_times": {"this_property": ["r²SCAN single point with band energies, 5 runs (4 atoms, 16×16×16 k-mesh, spin-polarised): from 19 s (bands at 56 k-points) to 46 s (bands at 320 k-points) on 4 vCPUs (Intel Xeon), summing to 2.4 min.", "BoltzTraP2, band interpolation and Boltzmann transport, 3 runs (4 atoms, 6 bands): from 4 s (56 irreducible k-points) to 5 s (328 irreducible k-points) on 4 vCPUs (Intel Xeon), summing to 13 s.", "Together these used 10 vCPU-minutes."]}}